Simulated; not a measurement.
{"material": "amorphous Al₅₆Lu₃₃Si₁₁ oxide", "nominal_atomic_percent": {"Al": 21.92, "Lu": 12.92, "O": 60.86, "Si": 4.31}, "how_its_cells_were_made": "The learned potential PET-MAD-S 1.6 cooled 6 melts of about 100 atoms (starting temperature 3500 to 4000 K) at 76 to 89 K/ps, with its pressure corrected to DFT's, to 45% of their starting temperature, and then to 300 K in a few ps. VASP, in r²SCAN+rVV10 without spin, then relaxed each glass's atoms and volume at 0 K. Springs kept the hot anions from pairing. So fast a quench leaves more disorder than a real glass has, and the composition may really crystallise or unmix.", "cell": "Number 1 of 6. One cell's values scatter about the glass's.", "atoms_in_the_cell": {"Al": 21, "Lu": 13, "O": 59, "Si": 4}, "structure": {"method": "A learned potential's quench, last relaxed in r²SCAN+rVV10 by our DFT code.", "cubic_cell_side_angstrom": 10.588, "positions_angstrom": {"Al": [[3.48, 6.13, 3.56], [3.74, 9.38, 3.52], [1.43, 0.08, 0.32], [4.95, 5.1, 8.49], [1.32, 9.09, 6.7], [3.93, 0.95, 9.33], [3.04, 0.77, 5.53], [9.89, 0.02, 9.25], [5.3, 3.02, 0.12], [1.65, 1.17, 7.74], [3.0, 7.95, 1.08], [3.51, 1.16, 1.99], [10.51, 6.27, 7.3], [3.34, 6.55, 6.44], [2.1, 5.18, 1.6], [5.69, 7.79, 4.93], [8.18, 8.23, 8.83], [7.6, 2.26, 8.42], [5.07, 2.45, 6.97], [8.1, 5.14, 8.99], [10.09, 3.26, 7.21]], "Lu": [[5.56, 5.88, 0.91], [0.62, 7.34, 9.88], [2.11, 4.15, 9.15], [5.82, 10.19, 6.83], [9.04, 0.06, 6.4], [8.82, 8.28, 1.52], [0.45, 0.39, 3.57], [8.81, 3.13, 4.14], [1.61, 3.87, 4.84], [0.68, 7.73, 3.95], [5.77, 9.58, 0.41], [6.11, 5.19, 5.32], [10.53, 2.66, 1.33]], "O": [[7.54, 6.2, 1.58], [9.98, 6.98, 5.74], [8.74, 4.45, 10.47], [3.79, 5.24, 2.09], [8.5, 3.75, 7.93], [3.34, 5.66, 7.98], [4.28, 1.59, 0.39], [8.9, 1.13, 3.05], [1.88, 9.01, 0.27], [8.27, 5.07, 4.98], [4.02, 2.43, 3.1], [0.28, 4.62, 6.33], [5.09, 10.28, 8.99], [1.58, 5.63, 3.28], [3.39, 5.25, 5.15], [7.28, 8.33, 10.33], [4.95, 9.31, 4.78], [9.28, 4.21, 2.3], [6.59, 1.58, 7.18], [7.68, 9.26, 7.49], [5.03, 7.05, 6.41], [0.41, 2.69, 3.49], [9.98, 6.51, 0.88], [6.31, 1.28, 2.76], [0.81, 7.79, 7.78], [4.67, 7.8, 0.64], [2.65, 10.32, 6.9], [9.51, 2.15, 5.94], [2.93, 7.88, 2.93], [0.55, 5.45, 8.79], [7.49, 10.51, 4.86], [3.76, 2.27, 8.17], [2.21, 6.49, 0.46], [0.77, 2.65, 8.28], [1.77, 1.07, 1.74], [7.29, 9.63, 2.23], [7.32, 7.35, 5.25], [4.16, 10.1, 1.97], [6.55, 2.54, 9.71], [2.25, 7.75, 5.68], [2.22, 0.68, 9.45], [0.04, 9.22, 2.48], [0.21, 9.64, 5.3], [1.49, 3.85, 0.66], [4.64, 1.3, 5.74], [10.4, 0.78, 0.14], [8.74, 1.0, 8.48], [6.39, 3.39, 4.24], [5.91, 3.63, 1.65], [5.23, 6.58, 3.76], [2.59, 10.59, 4.04], [9.23, 7.15, 3.4], [1.9, 2.02, 5.98], [4.35, 4.36, 10.03], [5.48, 4.14, 7.08], [6.43, 5.67, 9.26], [0.31, 10.48, 7.76], [9.62, 8.94, 9.74], [8.85, 6.62, 8.3]], "Si": [[7.49, 0.28, 3.28], [8.69, 6.63, 4.82], [8.86, 5.34, 1.22], [5.61, 2.73, 2.99]]}}, "density": {"method": "The volume that VASP's r²SCAN+rVV10 gave after the learned potential's quench.", "known_error": "It was 4% from the measured density (root mean square) in 45 oxide glasses and dense films.", "g_per_cm3": 5.45}, "thermal_conductivity": {"method": "Calculated by the harmonic theory of Allen and Feldman, in r²SCAN+rVV10 without spin, by our plane-wave PAW DFT code. That relaxed the cell's atoms again at its volume, to 0.003 eV/Å, and found its force constants by perturbation theory, at 500 eV and Γ. They were interpolated to 4×4×4 wavevectors, with the long-ranged forces of the Born charges. A mode's diffusivity sums its couplings to the others by the heat flux, and we gave that sum's delta function a Gaussian's standard deviation of 1.3 meV, which is four spacings of the lower half of the modes. The modes have Bose–Einstein statistics, and the structure is frozen at every temperature. Anharmonicity, the long free paths of sound waves, any electrons' heat and a film's interfaces are left out.", "known_error": "It usually reads low, and it failed its check on films. For about 55 bulk oxide glasses at room temperature, it gave a median 0.8 of the measured value, and 0.65 to 1.1 for eight in ten. About a quarter of those were measured as diffusivities, which we multiplied by our own heat capacities. For 19 oxide and nitride films the median was 0.8 too, but that range was 0.5 to 1.6, and it predicted the changes between one laboratory's films no better than assuming none. In–Zn and In–Ga–Zn oxides read 0.45 to 0.75, and no oxide of Hf or Zr could be checked. Other temperatures are nearly unchecked, and the cold values can be much lower still, as Si₃N₄'s was at 100 K.", "at_300_k_w_per_m_k": 0.806, "along_x_y_and_z_at_300_k_w_per_m_k": [0.792, 0.834, 0.793], "by_temperature_w_per_m_k": {"100 K": 0.372, "150 K": 0.532, "200 K": 0.652, "250 K": 0.741, "300 K": 0.806, "400 K": 0.892, "500 K": 0.942, "600 K": 0.972}}, "dielectric_response": {"method": "Perturbation theory in r²SCAN+rVV10 by our DFT code, on a shifted 2×2×2 mesh, with the ions' part from the harmonic modes at Γ. One soft mode can dominate that part in a cell.", "known_error": "These weren't themselves checked against measurements. In 356 oxide cells both constants were a median 2% above those of a method in VASP, whose static constant erred by about 25% against measured oxides. That one was 1.6 to 1.8 times too high for five of nine films with much La or Zr, and only 0.4 to 0.6 of the four highest measured constants, those of Nb₂O₅, SrTa₂O₆, LaLuO₃ and a bismuth borate.", "electronic_dielectric_constant": 3.12, "static_dielectric_constant": 11.6, "mean_born_charges_e": {"Al": 2.71, "Lu": 3.55, "O": -1.97, "Si": 3.24}}, "run_times": ["r²SCAN+rVV10 relaxation, perturbation theory with a field and Allen–Feldman sums in our DFT code (97 atoms): 480 s on 16 vCPUs (AMD EPYC)."]}